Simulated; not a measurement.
{"formula": "NiP2", "space_group": "C2/c", "property": "the gap, split-off energies, and Rashba and valley splittings of an insulator", "method": {"name": "a study of the band edges with spin–orbit coupling, starting from the crystal as relaxed in r²SCAN", "program": "dft", "settings": {"functional": "r2SCAN"}, "run_in": "r²SCAN with spin–orbit coupling", "as_run": ["The DFT code calculated the crystal again in r²SCAN with spin–orbit coupling, self-consistently and with no atom moved."], "in_general": "The DFT code finds the band edges self-consistently with spin–orbit coupling, on the ground state's structure. A Rashba or other linear coefficient is half the slope at which the spins' branches part, from where time reversal joins them. In r²SCAN, split-off energies lie typically 5% under the measurements in Carrier and Wei (arXiv:cond-mat/0403409). One giant Rashba splitting matches Sakano's photoemission (arXiv:1205.3005). The gaps are too narrow. The DFT code gives the levels and spins. Our own scripts take their differences and slopes, and take the crystal field out of a split-off energy by Hopfield's model."}, "notes": ["The DFT code calculated the crystal again in r²SCAN with spin–orbit coupling, self-consistently and with no atom moved.", "The crystal has an inversion, which with time reversal keeps every level twofold, so no band's spins are split."], "values": {"band_gap_with_spin–orbit_coupling_in_r²SCAN_in_eV": 0.48, "split-off_energy_of_the_valence_edge_in_r²SCAN_in_eV": null, "spin_splitting_at_the_valence_edge_in_r²SCAN_in_meV": 0, "linear_coefficient_of_the_valence_edge's_spin_splitting_in_r²SCAN_in_eV_Å": 0, "share_of_Rashba's_pattern_in_the_valence_edge's_spins_in_r²SCAN_in_%": 0, "share_of_the_valence_edge's_spins_on_one_axis_in_r²SCAN_in_%": null, "overall_share_of_the_valence_edge's_spins_on_one_axis_in_r²SCAN_in_%": null, "split-off_energy_of_the_conduction_edge_in_r²SCAN_in_eV": null, "spin_splitting_at_the_conduction_edge_in_r²SCAN_in_meV": 0, "linear_coefficient_of_the_conduction_edge's_spin_splitting_in_r²SCAN_in_eV_Å": 0, "share_of_Rashba's_pattern_in_the_conduction_edge's_spins_in_r²SCAN_in_%": 0, "share_of_the_conduction_edge's_spins_on_one_axis_in_r²SCAN_in_%": null, "overall_share_of_the_conduction_edge's_spins_on_one_axis_in_r²SCAN_in_%": null, "valley_splitting_of_the_valence_edge_in_r²SCAN_in_meV": 0}, "structure": {"cell": {"a": 6.472, "b": 5.574, "c": 5.596, "beta": 119.16}, "sites": [["Ni", "4c", 0.25, 0.25, 0], ["P", "8f", 0.1953, 0.115, 0.3332]], "relaxed_in": "r²SCAN", "starting_structure": "a measured one from the Crystallography Open Database"}, "notes_on_the_results": {"notes": ["Band gap with the coupling: 0.48 eV, indirect, from a point near k = (0.44, 0.19, −0.42) to a point near k = (0.5, 0, −0.62), against 0.49 eV without it. At the conduction edge's k-point the direct gap is only 63 meV wider. Here k is in the reciprocal axes of the conventional cell.", "Without the coupling, neither edge is a threefold level that lies clear of the other bands, so no split-off energy is given."]}, "run_times": {"this_calculation": ["r²SCAN+SOC single point with band energies (6 atoms, 175 k-points, with a search for the band edges over many further k-points): 8 s on 16 vCPUs (AMD EPYC)."]}}